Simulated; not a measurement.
{"series": "Capture at the (-1/-2) level of Na on a cation's site, in several hosts", "what_changes": "the host", "about": "These values are gathered from the members' own records, and the series may have further members that aren't given here. A pair of members is compared in the methods that have both. The methods disagree on it if two put it in opposite orders, each by more than any stated margin, and it's otherwise too close to tell if one is within that margin. Signs are counted likewise. A percentage is null where the mean size is within the margin. Agreement between methods doesn't show that they're right.", "quantities": [{"quantity": "the level above the valence band, in eV", "methods_and_checks": ["DFT, in supercells of 120 to 224 sites, with the screened hybrid HSE06, r²SCAN with 1/ε∞ of exact exchange (DD-r²SCAN), the middle-range hybrid HISS and plain r²SCAN. Each has its own band edges and its own curves, along the line between the two charges' minima. A small v is a vacancy. HSE06's levels passed their lab check, missing 55 measured ones, mostly in Si, Ge and GaN, by 0.13 eV on average (10% of the gap), while HISS's and r²SCAN's failed it. HSE06's differences within a host missed by 0.14 eV, nearly their own mean size, its only three in oxides were about 0.4 eV too shallow, and no gate oxide or silicon nitride was checked."], "members": [{"member": "Na_Ga in zinc-blende GaAs", "note": "Its own record has further notes.", "HSE06": 0.52, "DD-r²SCAN": 0.52, "HISS": 0.64, "r²SCAN": 0.37}, {"member": "Na_In in zinc-blende InP", "HSE06": 0.52, "DD-r²SCAN": 0.56, "HISS": 0.71, "r²SCAN": 0.36}, {"member": "Na_In in bixbyite In₂O₃", "note": "It lies on site 1 of In's 2 kinds (6 O at a mean 2.18 Å in the crystal). -1 is never the stable charge.", "HSE06": 1.15, "DD-r²SCAN": 1.71, "HISS": 1.66, "r²SCAN": 0.57}, {"member": "Na_Ga in wurtzite GaN", "HSE06": 1.25, "DD-r²SCAN": 1.54, "HISS": 1.66, "r²SCAN": 0.84}, {"member": "Na_Ga in β-Ga₂O₃", "note": "It lies on site 2 of Ga's 2 kinds (6 O at a mean 2.00 Å in the crystal). Its own record has further notes.", "HSE06": 1.42, "DD-r²SCAN": 2.24, "HISS": 2.07, "r²SCAN": 0.71}, {"member": "Na_Al in wurtzite AlN", "note": "Its own record has further notes.", "HSE06": 1.83, "DD-r²SCAN": 2.38, "HISS": 2.32, "r²SCAN": 1.38}, {"member": "Na_Hf in monoclinic HfO₂", "note": "-2 is never the stable charge. Its own record has further notes.", "HSE06": 1.69, "DD-r²SCAN": 1.9, "HISS": 2.16, "r²SCAN": 0.72}, {"member": "Na_Al in α-Al₂O₃", "note": "Its own record has further notes.", "HSE06": 1.52, "DD-r²SCAN": 2.53, "HISS": 1.99}]}, {"quantity": "the mean of the two charges' relaxation energies, in eV", "methods_and_checks": ["DFT, in supercells of 120 to 224 sites, with the screened hybrid HSE06, r²SCAN with 1/ε∞ of exact exchange (DD-r²SCAN), the middle-range hybrid HISS and plain r²SCAN. Each has its own band edges and its own curves, along the line between the two charges' minima. A small v is a vacancy. These missed their lab check: 20 in HSE06, mostly in GaN, were too large by 0.17 eV on average (53% of their mean), as an offset and not a factor, though changes within a host were good to 28%."], "members": [{"member": "Na_Ga in zinc-blende GaAs", "note": "Its own record has further notes. HSE06's, DD-r²SCAN's, HISS's and r²SCAN's rest on an extended curve."}, {"member": "Na_In in zinc-blende InP", "note": "HSE06's, DD-r²SCAN's, HISS's and r²SCAN's rest on an extended curve.", "HISS": 0.37}, {"member": "Na_In in bixbyite In₂O₃", "note": "It lies on site 1 of In's 2 kinds (6 O at a mean 2.18 Å in the crystal). -1 is never the stable charge. HSE06's and r²SCAN's rest on an extended curve.", "HSE06": 1.01, "DD-r²SCAN": 1.15, "HISS": 1.3, "r²SCAN": 0.31}, {"member": "Na_Ga in wurtzite GaN", "HSE06": 0.56, "HISS": 0.71, "r²SCAN": 0.32}, {"member": "Na_Ga in β-Ga₂O₃", "note": "It lies on site 2 of Ga's 2 kinds (6 O at a mean 2.00 Å in the crystal). Its own record has further notes.", "HSE06": 1.12, "DD-r²SCAN": 1.34, "HISS": 1.41, "r²SCAN": 0.49}, {"member": "Na_Al in wurtzite AlN", "note": "Its own record has further notes.", "HSE06": 0.72, "DD-r²SCAN": 0.83, "HISS": 0.9}, {"member": "Na_Hf in monoclinic HfO₂", "note": "-2 is never the stable charge. Its own record has further notes. HSE06's, DD-r²SCAN's and r²SCAN's rest on an extended curve. In r²SCAN the relaxation energy of Na_Hf(-1) is from a calculated point that the curves leave out, where the carrier has partly spread.", "HSE06": 3.56, "DD-r²SCAN": 3.73, "HISS": 4.08}, {"member": "Na_Al in α-Al₂O₃", "note": "Its own record has further notes.", "HSE06": 1.32, "DD-r²SCAN": 1.59, "HISS": 1.59, "r²SCAN": 0.6}]}, {"quantity": "the classical barrier to capturing an electron, in eV, where the level is in the gap and the curves give one under 2.5", "methods_and_checks": ["DFT, in supercells of 120 to 224 sites, with the screened hybrid HSE06, r²SCAN with 1/ε∞ of exact exchange (DD-r²SCAN), the middle-range hybrid HISS and plain r²SCAN. Each has its own band edges and its own curves, along the line between the two charges' minima. A small v is a vacancy. These missed their lab check: half of 16 in HSE06 were 0.12 to 2.3 eV where the measured activation energy is under 0.09, so a high one doesn't show that the real capture is slow."], "members": [{"member": "Na_Ga in zinc-blende GaAs", "note": "Its own record has further notes. HSE06's is not found, as the level stops moving."}, {"member": "Na_In in zinc-blende InP", "note": "HSE06's, DD-r²SCAN's and r²SCAN's rest on an extended curve."}, {"member": "Na_In in bixbyite In₂O₃", "note": "It lies on site 1 of In's 2 kinds (6 O at a mean 2.18 Å in the crystal). -1 is never the stable charge.", "HSE06": 0.01, "DD-r²SCAN": 0.05, "HISS": 0.04}, {"member": "Na_Ga in wurtzite GaN"}, {"member": "Na_Ga in β-Ga₂O₃", "note": "It lies on site 2 of Ga's 2 kinds (6 O at a mean 2.00 Å in the crystal). Its own record has further notes."}, {"member": "Na_Al in wurtzite AlN", "note": "Its own record has further notes. HSE06's is over 2.5."}, {"member": "Na_Hf in monoclinic HfO₂", "note": "-2 is never the stable charge. Its own record has further notes. HSE06's, DD-r²SCAN's, HISS's and r²SCAN's rest on an extended curve.", "HSE06": 0.06, "DD-r²SCAN": 0.02, "HISS": 0.09, "r²SCAN": 0.04}, {"member": "Na_Al in α-Al₂O₃", "note": "Its own record has further notes. HSE06's is over 2.5."}]}, {"quantity": "the classical barrier to capturing a hole, in eV, where the level is in the gap and the curves give one under 2.5", "methods_and_checks": ["DFT, in supercells of 120 to 224 sites, with the screened hybrid HSE06, r²SCAN with 1/ε∞ of exact exchange (DD-r²SCAN), the middle-range hybrid HISS and plain r²SCAN. Each has its own band edges and its own curves, along the line between the two charges' minima. A small v is a vacancy. These missed their lab check: half of 16 in HSE06 were 0.12 to 2.3 eV where the measured activation energy is under 0.09, so a high one doesn't show that the real capture is slow."], "members": [{"member": "Na_Ga in zinc-blende GaAs", "note": "Its own record has further notes. HSE06's, DD-r²SCAN's, HISS's and r²SCAN's rest on an extended curve."}, {"member": "Na_In in zinc-blende InP", "note": "HSE06's, DD-r²SCAN's, HISS's and r²SCAN's rest on an extended curve.", "HSE06": 0.07}, {"member": "Na_In in bixbyite In₂O₃", "note": "It lies on site 1 of In's 2 kinds (6 O at a mean 2.18 Å in the crystal). -1 is never the stable charge. HSE06's, HISS's and r²SCAN's rest on an extended curve.", "HSE06": 0.04, "HISS": 0.08, "r²SCAN": 0.07}, {"member": "Na_Ga in wurtzite GaN", "note": "HSE06's, DD-r²SCAN's, HISS's and r²SCAN's rest on an extended curve."}, {"member": "Na_Ga in β-Ga₂O₃", "note": "It lies on site 2 of Ga's 2 kinds (6 O at a mean 2.00 Å in the crystal). Its own record has further notes. HSE06's, DD-r²SCAN's, HISS's and r²SCAN's rest on an extended curve.", "HSE06": 0.05, "r²SCAN": 0.04}, {"member": "Na_Al in wurtzite AlN", "note": "Its own record has further notes. HSE06's is 0.5 to 1.1, by where the extension begins. DD-r²SCAN's, HISS's and r²SCAN's rest on an extended curve. In HSE06 the range of the hole's barrier includes an extension from a point at which two orbitals seem to mix, which tends to be too high."}, {"member": "Na_Hf in monoclinic HfO₂", "note": "-2 is never the stable charge. Its own record has further notes. HSE06's, DD-r²SCAN's and r²SCAN's rest on an extended curve."}, {"member": "Na_Al in α-Al₂O₃", "note": "Its own record has further notes. HSE06's, DD-r²SCAN's, HISS's and r²SCAN's rest on an extended curve.", "HSE06": 0.04, "HISS": 0.04, "r²SCAN": 0.07}]}]}